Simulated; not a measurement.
{"fragment": "NH2NH", "formula": "H3N2", "covered_by": "(EtCp)*, 3 in the cell, or 1.9 a nm²", "abbreviations": {"EtCp": "ethylcyclopentadienyl, C7H9"}, "face": "Rh(111)", "about": "Part of a network of reactions for the thermal atomic layer deposition of Rh on itself. The slab was cut from the crystal at rev-vdW-DF2's lattice (a = 3.811 Å), and is 6.6 Å thick, with its lowest 50% of atoms held. In rev-vdW-DF2's tests of this slab with Cl, CO and an adatom, a finer k-mesh than the energies' moved an energy of adsorption by up to 0.01 eV (0.6%), a wider cell (where the site was the same) by 0.04 eV (2.1%), and more held layers by 0.06 eV (3.0%), where the percentages are of those energies' mean size. The clean slab has no moment in rev-vdW-DF2, but r²SCAN+rVV10 has a magnetic state that is 3 meV an atom lower, which isn't used.", "method": "Plane-wave PAW DFT in our DFT code. rev-vdW-DF2 made the structures and vibrations, from starts that learned potentials proposed, and r²SCAN+rVV10, optB88-vdW and RPBE are single points on those structures. optB88-vdW is close kin to rev-vdW-DF2, so their agreement shows little. RPBE has no dispersion, so it binds large fragments too weakly, to the slab and to each other. A star marks what is adsorbed. Energies are electronic, with no zero-point energy unless they say so. PET-MAD ran with D3 dispersion. The slab is Rh100, with its lowest 50 atoms held, in a cell of 1.57 nm² by 25 Å, with a dipole correction. Its k-mesh is 2×2 shifted for structures and 3×3 for energies, which are extrapolated from a Gaussian smearing of 0.2 eV. Each energy had a search for lower electronic states. rev-vdW-DF2's also tested for a magnet, and the other methods have spin only where it found one. In a bond or a structure the slab's atoms are marked (s) and the layer's (l), and z is from the slab's highest atom under the layer alone. Atoms count as bonded within 1.22 times the sum of their covalent radii plus 0.1 Å, and hollows of different stacking aren't told apart. Wavenumbers are with the slab held still, so by the reduced mass the stretch of a bond to one of its atoms is too low, by up to about half where that atom is much the lighter. The layer is held still too, so the stretch of a heavy atom's bond to one of its light atoms can be several times too low. The layer's copies are spectators, and whatever the equation names is added to them. Every structure has that same count, which stay whole on the slab but are arranged anew, and its energy is taken against the layer alone, as its own search arranged it, which needn't be the lowest way. What is added can squeeze the spectators into the rest of a small cell, which can cost more than on a wide face at this coverage. Only a metal atom that is added, bare or in a complex, may bond to spectators, and not if one of its ligands is their like. Any other bond to one counts as another species, and so as another step. Whether such a layer would form, or last at a process's temperature, isn't tested here.", "the_layer_alone_in_rev-vdW-DF2": {"copies_by_their_bonds": {"C to 1 Rh (×5)": 3}}, "known_errors": ["Against 9 binding energies of H, O and small molecules on Ru, Rh and Ir, derived from measurements, the mean absolute error was 0.33 eV (29% of the mean size) in rev-vdW-DF2, 0.49 (43%) in r²SCAN+rVV10, 0.33 (29%) in optB88-vdW and 0.29 (25%) in RPBE. In rev-vdW-DF2, all of them were too strong. RPBE's error is mostly that of NH₃ and two alkanes, which it binds too weakly or not at all. In rev-vdW-DF2, 7 differences between them of over 0.2 eV (0.61 on average) were 25% off, and 100% had the right sign. So rev-vdW-DF2 missed our pass mark (0.2 eV and 25%, with differences under 50% off and 85% right in sign). Trends between faces are barely tested. No measured case had a halogen, a precursor or a large ligand, or was on Mo or a compound.", "That check is of clean faces. Among spectators only two values were checked, water's binding among O on Ru and CO's barrier to burning among O on Rh (with 0.44 of a layer, against the measured 0.5), and the mean absolute error was 0.18 eV (20% of the mean size) in rev-vdW-DF2, 0.33 (37%) in r²SCAN+rVV10, 0.18 (21%) in optB88-vdW and 0.27 (30%) in RPBE. These are too few for a pass.", "A lower arrangement may exist. A fragment that is no step's reactant has seldom had such a start.", "Of 161 random states and tops on covered faces, a search twice as long from another seed found one lower by over 0.1 eV for 29 (18%), by 1.12 eV at most, and only a higher one for 25. It found one for 1 of the 2 that had none.", "In 14 random cases with no spin in the narrower cells, VASP's r²SCAN+rVV10 gave the saddles' heights over their two ends within 0.008 eV of this program's on average (1.0% of their mean size), and 0.04 eV at worst."], "search": "The learned potential PET-MAD relaxed 73 starts, and then 32 changes to the lowest. Some were set aside, as it bonded to a spectator (2 starts). Another learned potential relaxed the lowest again. DFT relaxed 4 of the proposed structures.", "reaction": "2 NH3(g) → NH2NH* + 1.5 H2(g)", "its_energy_eV": {"covered": {"rev-vdW-DF2": 0.97, "r²SCAN+rVV10": 1.03, "optB88-vdW": 0.97, "RPBE": 1.62, "range": "0.65 eV, 57% of their mean size (0.06 eV without RPBE)", "signs": "agree"}, "clean": {"rev-vdW-DF2": 0.45, "r²SCAN+rVV10": 0.42, "optB88-vdW": 0.47, "RPBE": 1.5}}, "rise_from_the_clean_face_eV": {"rev-vdW-DF2": 0.52, "r²SCAN+rVV10": 0.61, "optB88-vdW": 0.5, "RPBE": 0.12, "range": "0.49 eV, 112% of their mean size (0.11 eV without RPBE)", "signs": "agree"}, "in_rev-vdW-DF2": {"bonded": "N to 2 Rh; N to 1 Rh", "bonded_on_the_clean_face": "N to 2 Rh; N to 1 Rh", "bonds_to_the_slab_Å": {"N1–Rh(s)": [2.08, 2.08], "N3–Rh(s)": [2.14]}, "own_bonds_Å": {"N1–H2": 1.03, "N1–N3": 1.45, "N3–H4": 1.03, "N3–H5": 1.03}, "bader_charge_e": -0.2, "bader_charges_e": {"N1": -0.64, "H2": 0.36, "N3": -0.66, "H4": 0.36, "H5": 0.38}, "work_function_eV": {"the_layer_alone": 3.77, "with_it": 3.5}, "wavenumbers_cm-1": "189 229 341 363 459 592 649 871 1008 1185 1262 1533 3259 3302 3360", "to_the_nearest_spectators_Å": ["H5–H(l) 2.07", "H4–H(l) 2.95", "N1–H(l) 3.66"], "structure_Å": "N1 0.00 0.00 1.42; H2 -0.54 -0.33 2.23; N3 1.21 0.70 1.81; H4 0.99 1.55 2.34; H5 1.83 0.08 2.34; Rh(s) 0.45 -1.28 -0.15; Rh(s) -0.89 1.02 -0.16; Rh(s) 1.87 1.08 -0.19; H(l) 3.88 0.29 2.55; H(l) 1.74 4.41 2.35; H(l) -2.82 2.14 2.32"}, "notes": ["Some of the clean face's values are from a cell of another width."], "run_times": ["a search for a fragment's layers with the learned potential PET-MAD (196 atoms): 5,414 s on 16 vCPUs (AMD EPYC).", "anneals by molecular dynamics, and relaxations with a learned potential, and not DFT (148 atoms): 151 s on one shared H100.", "relaxations with a learned potential, and not DFT, 2 runs (148 to 153 atoms): 2 s each on one shared H100.", "rev-vdW-DF2 relaxation of a slab in our DFT code, 8 runs (148 to 153 atoms): 246 to 813 s each on 16 vCPUs (AMD EPYC, Intel Xeon).", "rev-vdW-DF2 single point on a slab in our DFT code, with a search for lower electronic states, 4 runs (148 to 153 atoms): 108 to 1,848 s each on 16 vCPUs (AMD EPYC, Intel Xeon).", "a search for a fragment's poses with the learned potential PET-MAD (105 atoms): 168 s on 16 vCPUs (AMD EPYC).", "a search for a fragment's poses among spectators with the learned potential PET-MAD (153 atoms): 941 s on 16 vCPUs (AMD EPYC).", "r²SCAN+rVV10 single point on a slab in our DFT code, with a search for lower electronic states, 2 runs (148 to 153 atoms): 376 to 562 s each on 16 vCPUs (AMD EPYC).", "optB88-vdW single point on a slab in our DFT code, with a search for lower electronic states, 2 runs (148 to 153 atoms): 182 to 185 s each on 16 vCPUs (AMD EPYC).", "RPBE single point on a slab in our DFT code, with a search for lower electronic states, 2 runs (148 to 153 atoms): 149 to 274 s each on 16 vCPUs (AMD EPYC, Intel Xeon).", "rev-vdW-DF2 force constants of an adsorbate by finite differences in our DFT code (153 atoms): 1,201 s on 16 vCPUs (AMD EPYC)."]}